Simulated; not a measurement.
{"formula": "Ba2AcNpO6", "space_group": "P2_1/c", "property": "refractive index and optical absorption", "method": {"name": "r²SCAN by independent particles, moved to HSE06's gap, without excitons, local fields, phonons or spin–orbit coupling", "program": "dft", "known_error": "We have no test on magnets, and in our tests on 54 other crystals with direct gaps over 1.2 eV, it missed the refractive index measured below the gap by 3% on average."}, "notes": ["Spin–orbit coupling, which is left out, splits a partly filled f shell, and may change the gap and this spectrum markedly.", "The onsets share the error of HSE06's gap. We have no test on such magnets, and in our tests on four magnetic dioxides of actinides HSE06 missed the measured gap by 0.3 eV on average.", "The remaining notes are on the crystal's structure and ground state.", "A partly filled 5f shell has several states in r²SCAN, and a calculation can end in one that is up to 0.1 eV per atom above the lowest, with another gap and another ranking of the magnetic orders.", "The ground state's moments on neptunium are the spins alone, without the orbital moments that spin–orbit coupling brings. The real moments on neptunium, and their order, may be quite different, or they may vanish.", "r²SCAN puts the filled 5f levels of neptunium too high and the empty ones too low, so the real gap may be much wider than r²SCAN's, as it was by 1.5 to 2 eV in our tests of three dioxides.", "With spin–orbit coupling a gap in r²SCAN is usually too narrow, so it needn't be nearer the real one than the gap without.", "r²SCAN can choose the wrong magnetic order, or give one to a crystal that really has none."], "caution": "Some of these results are doubtful; see the notes after them.", "structure": {"cell": {"a": 6.324, "b": 6.377, "c": 10.926, "beta": 124.82}, "sites": [["Ba", "4e", 0.2569, 0.0344, 0.7494], ["Ac", "2a", 0, 0, 0], ["Np", "2d", 0.5, 0, 0.5], ["O", "4e", 0.174, 0.0342, 0.2687], ["O", "4e", 0.2718, 0.6888, 0.0443], ["O", "4e", 0.3643, 0.2271, 0.0537]], "relaxed_in": "r²SCAN", "starting_structure": "a calculated one from the Alexandria database"}, "values": {"refractive_index_at_long_wavelengths": 1.95, "electronic_permittivity": 3.8, "refractive_index_at_589_nm": 1.98, "refractive_index_at_589_nm_by_polarisation": {"at 56° from c": 1.97, "along b": 1.99, "at 21° from a": 1.99}, "birefringence_at_long_wavelengths": 0.022, "birefringence_at_589_nm": 0.022, "abbe_number": 39, "onset_of_direct_absorption_at_1_per_μm_eV": 4.17, "onset_above_band_gap_eV": 0.97, "onset_of_direct_absorption_at_10_per_μm_eV": 5.64, "direct_absorption_at_589_nm_per_μm": 0, "efficiency_of_an_ideal_solar_cell_0.5_μm_thick_by_direct_absorption_percent": 0.3}, "ground_state": {"method": "r²SCAN", "program": "dft", "energy_above_hull_meV_per_atom": 6, "magnetic_order": "antiferromagnetic"}, "notes_on_the_results": {"notes": ["Every transition is moved up by 2.05 eV, which makes the least direct gap 3.21 eV, as in HSE06. That is also its band gap, to within 0.02 eV.", "The transition across r²SCAN's least direct gap is forbidden or nearly so: its Kane energy 2|p|²/m is under 0.01 eV. No transition at that point up to 3.0 eV higher has a mean Kane energy of 1 eV.", "Direct absorption that is under 1 per μm, but can still matter in a thick piece, begins at the least direct gap of 3.21 eV.", "Some polarisation reaches 1 per μm at 3.61 eV, and each has done so by 4.73 eV. But they don't all reach it at once until 5.23 eV.", "Up to 10 eV, the mean ε₂, smoothed by 0.1 eV, has peaks of 2.6 at 6.0 eV and 6.0 at 9.4 eV.", "Sunlight (AM1.5G) offers 1.1 mA/cm² above the band gap of 3.20 eV, of which a film 500 nm thick on a mirror, with no reflection at its front, absorbs 0.1. With only the radiative loss of a perfect absorber with that gap, a film's efficiency would be 0.3%. That is as uncertain as the absorption near the edge.", "The shift exceeds the gap that it corrects, so the strength of the absorption near the edge is uncertain. Where that absorption is strong, the index is uncertain too, even at long wavelengths. In a magnet one shift for all transitions is crude, and those within an ion's own shell, which colour many such crystals, are missing. With Np, spin–orbit coupling could lower the edge by anything from almost nothing to about 1.2 eV, and no value from this spectrum is corrected for that. If p, d or f levels of Np form a band edge, spin–orbit coupling mixes them, which can brighten a weak or forbidden transition, though not one that parity forbids, and can shrink the spread between polarisations. r²SCAN misplaces the f levels of Np, so the transitions from or to them are unreliable.", "The remaining notes are on the crystal's structure and ground state.", "The ground state's band edges weren't searched for again with spin–orbit coupling, so its gap with that may be too wide."]}, "run_times": {"this_property": ["HSE06 single point with band energies, 2 runs (40 atoms, 9 k-points, bands at 2 k-points, spin-polarised): 19 to 29 min each on 32 vCPUs (Intel Xeon).", "PBEsol+U single point, 2 runs (40 atoms, 9 k-points, spin-polarised): 85 s to 2.7 min each on 4 vCPUs (Intel Xeon).", "PBEsol+U search for the lowest filling of the orbitals (40 atoms, 9 k-points, spin-polarised, light settings): 9.7 min on 16 vCPUs (Intel Xeon).", "r²SCAN single point with independent-particle optics, 2 runs (40 atoms, 54 k-points, spin-polarised): 3.5 min (1 k-point for the optics, 190 empty bands) and 3.1 h (279 empty bands, k·p interpolation between the k-points) on 16 vCPUs (Intel Xeon).", "Together these used 80 vCPU-hours."]}}